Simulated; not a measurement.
{"series": "Guests making the same hops into vacancies of amorphous Cu₅₀Zr₅₀, in which only the guest changes", "guest": "Mo", "host": "amorphous Cu₅₀Zr₅₀", "what": "One Mo atom on a site of Cu or Zr, hopping into a vacancy of that site's element beside it. A real glass needn't diffuse by vacancies, which can close up, above all when it's warm.", "method": "Plane-wave PAW DFT in our DFT code, in neutral cells at the host's own lattice, with a Gaussian smearing of 0.1 eV and no vibrational terms. r²SCAN relaxed the atoms to about 0.025 eV/Å, and ran climbing-image elastic bands to 0.06, at the one k-point (¼, ¼, ¼) and without the program's default test that a top has only one unstable direction. Its energies are single points with a search for lower electronic states, on a shifted 2×2×2 mesh, with a smooth cutoff centred on 510 eV, and are extrapolated to no smearing. PBEsol and RPBE have the same structures, scaled to the host's volume in that functional, with no relaxation or search of their own, so a very low barrier can come out negative. They start from r²SCAN's state, or for a foreign guest from V to Ni afresh, with a moment on it.", "search": "The learned potential PET-MAD-S 1.6 tried 96 random vacancies, each with up to three of its nearest like atoms. 54 stayed open at both ends of a hop with a barrier, and each took its easiest such hop. r²SCAN ran 12 of them for the host's own atom, and these are among those that it confirmed. So they aren't a fair sample of all its sites, and probably favour that atom over a guest. A guest starts from that atom's band. The potential also relaxed three bowed paths for it, and r²SCAN ran the lowest that went another way, if that was about as low. Other neighbours' hops, and the vacancy's way back round the guest, weren't tried.", "definitions": "The substitution energy is that of exchanging a host atom for the guest, with both elements as reservoirs. It and the binding count from any lower state to which the host relaxed once its atom was put back (host_settled_by_eV). A vacancy's formation energy is against its own element too. The binding is positive where the guest makes the vacancy cheaper to form. The barrier is the path's top over its start. The activation over the host's own atom is the guest's barrier, less that atom's on the same hop and less the binding. An element's reference is its crystal, relaxed in each functional: body-centred cubic Mo; face-centred cubic Cu; hexagonal close-packed Zr. A rate is (kT/h) exp(−barrier/kT), with that prefactor assumed, for a guest that is already at the start. It ignores the hop back, and so is no rate of diffusion. Neighbours lie within 0.45 Å of the sum of the two covalent radii. Charges and volumes are Bader's, and are null where the program warned of unstable basins at or beside the guest, and for Be, whose charges proved erratic. Moments are Hirshfeld's, and in a host that is otherwise no magnet a small one on the cell alone may be an artefact. atoms_near lists those within 3.6 Å of the guest, by their x, y and z from it in Å. band is at the one k-point, and gives each image's distance of the guest from its start in Å, and its energy in eV. Of the other bands, an unfinished one was usually stopped as too high, so its top is no saddle, and one to no well ends under 0.05 eV below its top. band's_warnings are the program's own codes. estimated_change_at_a_relaxed_volume_eV comes from the pressures and the bulk modulus, and isn't included in any value.", "lab_check": "This missed its check. In 14 cases in glasses of metals alone, changes between guests in the main method's mean activation over the host's own atom were set against those in measured activation energies of diffusion (Hahn et al., 1987; Dörner and Mehrer, 1991; Sharma et al., 1994; Faupel et al., 2003). They were off by a mean of 0.28 eV, or 99% of their measured size, and 3 of the 6 over 0.3 eV had the right sign. No barrier, binding, substitution energy or vacancy's energy was checked by itself.", "known_errors": "Sites differ, and one guest's barriers in one host scatter by a median 60% of their mean. A missed path leaves a barrier too high. Twice as many bowed paths from another seed moved 48 barriers by a mean of 0.000 eV (0.0% of their mean size). Going from the one k-point to the mesh moved 1309 barriers of voids and vacancies by a mean of 0.05 eV (5% of their mean size), and a 3×3×3 mesh then moved 16 voids' barriers by a mean of 0.02 eV (1% of their mean size). VASP's r²SCAN, on the same structures, differed from 23 barriers by a mean of 0.005 eV (0.5% of their mean size). The test of a top's order left 13 voids' barriers unchanged, 12 of them in metallic glasses. Three more, in trial cells of nitrides, gave no comparison, as the repeat found a lower start. No larger cell was tried.", "the_host": {"cells": "3 periodic cells with no surface, chosen from four or five for a low energy and no strong Bragg peak, though so small a cell can be partly ordered or demixed. Learned potentials quenched them from the melt (NEP89, under 1 GPa, at about 1 and 6 K/ps). The learned PET-MAD-S 1.6 annealed each briefly and kept whichever of 530 or more local disturbances, swaps of unlike atoms among them, lowered it, and r²SCAN relaxed it to about zero stress. Such a glass can still settle further, and a deposited film can be more porous, less pure or crystalline.", "atoms_in_a_cell": {"Cu": 50, "Zr": 50}, "in_r²SCAN_without_spin": {"density_g_cm3": 7.39, "one_cell's_rough_bulk_modulus_GPa": 120, "states_at_the_Fermi_level_per_eV_and_atom": 0.82}}, "over_the_hops": {"on_Cu_sites": {"substitution_energy_eV": {"count": 3, "mean": {"r²SCAN": 0.88, "PBEsol": 0.85, "RPBE": 0.75}, "r²SCAN's_range": [0.45, 1.12], "r²SCAN's_standard_error": 0.21, "methods'_agreement_beyond_0.05_eV": {"on_each_member's_sign": {"agree": 3, "disagree": 0}, "on_each_pair's_order": {"agree": 2, "disagree": 0, "too_close_to_tell": 1}}}, "binding_to_the_vacancy_eV": {"count": 1, "mean": {"r²SCAN": 0.22, "PBEsol": 0.26, "RPBE": 0.19}, "methods'_agreement_beyond_0.05_eV": {"on_each_member's_sign": {"agree": 1, "disagree": 0}}}, "barrier_eV": {"count": 1, "mean": {"r²SCAN": 0.24, "PBEsol": 0.34, "RPBE": 0.3}, "methods'_agreement_beyond_0.05_eV": {"on_each_member's_sign": {"agree": 1, "disagree": 0}}}, "activation_over_the_host's_own_atom_eV": {"count": 1, "mean": {"r²SCAN": -0.55, "PBEsol": -0.51, "RPBE": -0.39}, "methods'_agreement_beyond_0.05_eV": {"on_each_member's_sign": {"agree": 1, "disagree": 0}}}}, "on_Zr_sites": {"substitution_energy_eV": {"count": 1, "mean": {"r²SCAN": 1.01, "PBEsol": 0.99, "RPBE": 1.0}, "methods'_agreement_beyond_0.05_eV": {"on_each_member's_sign": {"agree": 1, "disagree": 0}}}, "binding_to_the_vacancy_eV": null, "barrier_eV": null, "activation_over_the_host's_own_atom_eV": null}}, "hops": [{"hop": 1, "cell": 1, "between_sites_of": "Cu", "doubts": ["Some of these results are doubtful; see the notes after them."], "barrier_eV": {"r²SCAN": 0.24, "PBEsol": 0.34, "RPBE": 0.3}, "end_over_start_eV": {"r²SCAN": 0.21, "PBEsol": 0.32, "RPBE": 0.31}, "substitution_energy_eV": {"r²SCAN": 1.06, "PBEsol": 1.03, "RPBE": 0.94}, "binding_to_the_vacancy_eV": {"r²SCAN": 0.22, "PBEsol": 0.26, "RPBE": 0.19}, "activation_over_the_host's_own_atom_eV": {"r²SCAN": -0.55, "PBEsol": -0.51, "RPBE": -0.39}, "barrier_of_the_host's_own_atom_eV": {"r²SCAN": 0.57, "PBEsol": 0.59, "RPBE": 0.5}, "vacancy's_formation_energy_with_no_guest_eV": {"r²SCAN": 0.63, "PBEsol": 0.57, "RPBE": 0.49}, "log10_of_the_hop's_rate_per_s": {"100 °C": {"r²SCAN": 9.7, "PBEsol": 8.4, "RPBE": 8.8, "spread": 1.3}, "400 °C": {"r²SCAN": 11.4, "PBEsol": 10.6, "RPBE": 10.9, "spread": 0.8}}, "in_r²SCAN": {"with_no_vacancy": {"distance_from_the_site_Å": 0.2, "neighbours": {"Cu": {"count": 4, "shortest_Å": 2.5, "mean_Å": 2.73}, "Zr": {"count": 6, "shortest_Å": 2.67, "mean_Å": 2.77}}, "charge_e": null, "moment_μB": 0.0}, "at_the_start": {"neighbours": {"Cu": {"count": 5, "shortest_Å": 2.67, "mean_Å": 2.9}, "Zr": {"count": 6, "shortest_Å": 2.7, "mean_Å": 2.77}}, "charge_e": null, "moment_μB": 0.0}, "at_the_top": {"neighbours": {"Cu": {"count": 3, "shortest_Å": 2.71, "mean_Å": 2.88}, "Zr": {"count": 8, "shortest_Å": 2.59, "mean_Å": 3.09}}, "charge_e": -0.9, "volume_Å³": 23.0, "moment_μB": 0.0, "cell's_moment_μB": 0.9, "atoms_near": "Zr 2.28 -1.13 0.52; Cu -0.80 -2.24 -1.30; Zr -2.04 1.64 -0.79; Zr -2.19 -1.30 1.03; Cu 0.05 1.50 -2.35; Zr 1.55 2.40 -0.27; Zr 0.16 -0.58 2.96; Cu -2.14 1.22 1.99; Cu 2.30 1.18 2.11; Cu 1.52 -2.60 -1.61; Cu -2.98 -0.87 -1.43; Cu 0.24 -1.05 -3.31; Zr 2.46 0.17 -2.50"}, "moving_most_across_the_top": "the guest", "at_the_end": {"neighbours": {"Cu": {"count": 5, "shortest_Å": 2.59, "mean_Å": 2.98}, "Zr": {"count": 7, "shortest_Å": 2.58, "mean_Å": 3.0}}, "charge_e": -0.87, "volume_Å³": 23.0, "moment_μB": 0.0}, "jump_Å": 1.24, "neighbours_left_behind": 4, "other_atoms_that_moved_over_1_Å": [], "band": [[0.0, 0.0], [0.1, 0.02], [0.3, 0.07], [0.5, 0.17], [0.9, 0.24], [1.0, 0.24], [1.2, 0.23]], "moved_with_spin": false, "rise_in_the_cell's_pressure_from_start_to_top_GPa": 0.1, "estimated_change_at_a_relaxed_volume_eV": {"barrier": 0.0}}, "notes_on_the_results": {"doubts": ["The end lies under 0.05 eV below the top, on the band or in the single points, so the guest may fall straight back.", "At the end, the guest lies over 1 Å from its place in the hop of the host's own atom."]}}, {"hop": 2, "cell": 1, "between_sites_of": "Zr", "no_barrier": "Beside this guest, a host atom (Cu) moved into the vacancy, so the guest doesn't make this hop.", "no_binding": "The vacancy didn't stay open beside this guest.", "substitution_energy_eV": {"r²SCAN": 1.01, "PBEsol": 0.99, "RPBE": 1.0}, "barrier_of_the_host's_own_atom_eV": {"r²SCAN": 0.26, "PBEsol": 0.25, "RPBE": 0.29}, "vacancy's_formation_energy_with_no_guest_eV": {"r²SCAN": 2.32, "PBEsol": 2.31, "RPBE": 2.01}, "in_r²SCAN": {"with_no_vacancy": {"distance_from_the_site_Å": 0.2, "neighbours": {"Cu": {"count": 7, "shortest_Å": 2.75, "mean_Å": 2.9}, "Zr": {"count": 7, "shortest_Å": 2.75, "mean_Å": 3.07}}, "charge_e": -0.57, "volume_Å³": 21.4, "moment_μB": 0.0}, "at_the_start": {"neighbours": {"Cu": {"count": 6, "shortest_Å": 2.68, "mean_Å": 2.83}, "Zr": {"count": 7, "shortest_Å": 2.74, "mean_Å": 3.05}}, "charge_e": null, "moment_μB": 0.0, "cell's_moment_μB": 0.8}}}, {"hop": 3, "cell": 2, "between_sites_of": "Cu", "no_barrier": "Beside this guest, a host atom (Zr) moved into the vacancy, so the guest doesn't make this hop.", "no_binding": "The vacancy didn't stay open beside this guest.", "substitution_energy_eV": {"r²SCAN": 0.45, "PBEsol": 0.44, "RPBE": 0.34}, "barrier_of_the_host's_own_atom_eV": {"PBEsol": 1.83}, "vacancy's_formation_energy_with_no_guest_eV": {"PBEsol": 1.41, "RPBE": 1.33}, "in_r²SCAN": {"with_no_vacancy": {"distance_from_the_site_Å": 0.3, "neighbours": {"Cu": {"count": 2, "shortest_Å": 2.83, "mean_Å": 2.95}, "Zr": {"count": 9, "shortest_Å": 2.67, "mean_Å": 2.88}}, "charge_e": -1.83, "volume_Å³": 25.6, "moment_μB": 0.0, "cell's_moment_μB": 1.1}, "at_the_start": {"neighbours": {"Cu": {"count": 1, "shortest_Å": 2.81, "mean_Å": 2.81}, "Zr": {"count": 9, "shortest_Å": 2.65, "mean_Å": 2.85}}, "charge_e": null, "moment_μB": 0.0, "cell's_moment_μB": 1.6}}}, {"hop": 4, "cell": 3, "between_sites_of": "Cu", "no_barrier": "From both sites the guest relaxed to within 1 Å of one place, so it makes no hop between them.", "no_binding": "The guest's places with and without the vacancy are 1.3 Å apart, so the difference between two sites might count as binding.", "doubts": ["At the start, the guest lies over 1 Å from its place in the hop of the host's own atom."], "substitution_energy_eV": {"r²SCAN": 1.12, "PBEsol": 1.09, "RPBE": 0.98}, "barrier_of_the_host's_own_atom_eV": {"r²SCAN": 0.12, "PBEsol": 0.07, "RPBE": 0.08}, "in_r²SCAN": {"with_no_vacancy": {"distance_from_the_site_Å": 0.2, "neighbours": {"Cu": {"count": 3, "shortest_Å": 2.52, "mean_Å": 2.61}, "Zr": {"count": 7, "shortest_Å": 2.51, "mean_Å": 2.84}}, "charge_e": -1.25, "volume_Å³": 21.9, "moment_μB": 0.0, "cell's_moment_μB": 0.1}, "at_the_start": {"neighbours": {"Cu": {"count": 4, "shortest_Å": 3.0, "mean_Å": 3.13}, "Zr": {"count": 7, "shortest_Å": 2.7, "mean_Å": 2.92}}, "charge_e": null, "moment_μB": 0.0, "cell's_moment_μB": 0.2}}}], "run_times": ["r²SCAN relaxations and elastic bands in our DFT code, for a hop into a vacancy, 2 runs (99 atoms): 26 to 31 s each on one H100.", "searches for lower electronic states, and single points in r²SCAN, PBEsol and RPBE, in our DFT code, 14 runs (99 to 100 atoms): 51 to 304 s each on one H200.", "a search for paths on the learned potential PET-MAD-S 1.6, 4 runs (99 atoms): 64 to 1,030 s each on 4 vCPUs (AMD EPYC).", "r²SCAN relaxations and elastic bands in our DFT code, for a hop into a vacancy, 6 runs (99 atoms): 16 to 61 s each on one H200.", "r²SCAN relaxations in our DFT code, of a guest on the host's site, 4 runs (100 atoms): 190 to 254 s each on 8 vCPUs (AMD EPYC, Intel Xeon).", "r²SCAN relaxation of an element's crystal in our DFT code, 3 runs (1 to 2 atoms): 9 to 12 s each on 8 vCPUs (AMD EPYC).", "PBEsol relaxation of an element's crystal in our DFT code, 3 runs (1 to 2 atoms): 7 to 8 s each on 8 vCPUs (AMD EPYC).", "RPBE relaxation of an element's crystal in our DFT code, 3 runs (1 to 2 atoms): 6 to 9 s each on 8 vCPUs (AMD EPYC).", "searches for lower electronic states, and single points in r²SCAN, PBEsol and RPBE, in our DFT code (100 atoms): 48 s on one H100."]}